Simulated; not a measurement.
{"formula": "CoRh4Ir5", "space_group": "P4/mmm", "property": "magnetocrystalline anisotropy and orbital moments", "method": {"name": "r²SCAN with spin–orbit coupling, in the projected form, by second variation, summed by tetrahedra", "program": "dft", "known_error": "On 20 ferromagnetic metals in our tests, given their measured structures and orders, it had the measured easy direction for 16 and the anisotropy constant within a factor of two for 10, but another order can reverse its sign. r²SCAN has no unique form for spins that can tilt. On 60 random magnets with small cells, in the DFT code but with smearing, older PAW data and coarser k-meshes, the spin–orbit part in its multicollinear form, which we trust less, differed from the projected form's by a median of 21%, and had the other sign for 6. In the projected form, second variation came within 10% of self-consistent runs for 56 of the 58 of those that had both."}, "notes": ["With so heavy an element, second variation can be a third off a self-consistent result.", "The anisotropy is for 0 K, and includes the dipolar energy. We haven't tested the orbital moments against measurements.", "An element's sites are numbered as they come in the structure.", "The remaining notes are on the crystal's structure and ground state.", "r²SCAN puts the magnetic metals Cr, Fe and Co too low in energy beside many of their compounds, so one that has been made can seem unstable, most of all where that element is among its competing phases.", "r²SCAN can give a metal moments that are too large, or that the real one lacks, and can choose the wrong order."], "structure": {"cell": {"a": 2.694, "c": 18.861}, "sites": [["Co", "1a", 0, 0, 0], ["Rh", "2g", 0, 0, 0.1953], ["Rh", "2g", 0, 0, 0.3983], ["Ir", "1d", 0.5, 0.5, 0.5], ["Ir", "2h", 0.5, 0.5, 0.0929], ["Ir", "2h", 0.5, 0.5, 0.2963]], "relaxed_in": "r²SCAN", "starting_structure": "a calculated one from the Alexandria database"}, "values": {"anisotropy_constant_MJ_per_m3": 0.58, "anisotropy_energy_meV_per_magnetic_atom": 0.5, "easy_axis": "c", "direction_is_clear_of_the_k_point_error": true, "orbital_moments_μB": {"spins along c": {"Co": 0.075, "Rh1": -0.008, "Ir2": 0.031, "Ir3": 0.009}, "spins along [110]": {"Co": 0.104, "Rh1": -0.011, "Ir2": 0.02, "Ir3": 0.007}}}, "ground_state": {"method": "r²SCAN", "program": "dft", "energy_above_hull_meV_per_atom": 30, "magnetic_order": "antiferromagnetic"}, "notes_on_the_results": {"notes": ["In the calculated order, spins are parallel out to 18.07 Å, and opposed in 1/3 of the Co–Co pairs at 18.86 Å and in 2/5 at 19.05 Å. The real crystal's pattern can be another.", "Spin–orbit coupling is added to the collinear state by second variation. In r²SCAN the spin moments within atomic spheres are Co ±1.95, Rh1 ±0.07, Rh2 ±0.04, Ir2 ±0.32, Ir3 ±0.05 μB. The magnetic atoms are taken to be those of Co.", "The easy axis is c. Spins at right angles to it, along [110], cost 0.50 meV per magnetic atom more, so K = 0.58 MJ/m³, to within about 0.10 from the k-points and how they are summed.", "In meV per magnetic atom, the energy along [110] less that along c is made of +0.74 from spin–orbit coupling in second variation with smearing, −0.17 from removing the smearing and −0.08 from the dipolar fields between the atoms (without a sample's shape). Half the change in each element's spin–orbit energy is Co −1.06, Rh +0.53, Ir +0.95. That splits what two elements cause together equally between them, and would add up to the first part if second order were exact. Here the shares add up to +0.42, which is far from it, so they are at best a rough guide to which element causes the anisotropy.", "Orbital moments are means over a site's atoms, projected on orthogonalised (Löwdin) atomic orbitals, in second variation, and positive where parallel to the atom's spin.", "The dipolar part is summed over the spin density of the run without spin–orbit coupling. It leaves out each atom's field on itself, taking an atom to be all the points that lie nearest to it.", "In its projected form, r²SCAN sees the spin density only along the direction that is being tested, so a tilt of the spins away from that direction has no exchange field.", "The finest k-mesh has 5,292 points. The directions' energies are summed on it by tetrahedra, which have no smearing but converge more slowly with the k-mesh. The density, the spin and orbital moments and the elements' shares have a Gaussian smearing of 0.1 eV. The PAW data and the cutoff, of 627 eV, are the defaults of the DFT code."]}, "run_times": {"this_property": ["r²SCAN single point (20 atoms, 196 k-points, spin-polarised): 1.8 min on 8 vCPUs (Intel Xeon).", "NumPy and SciPy, dipolar sum over the spin density: 15 s on 8 vCPUs (Intel Xeon).", "r²SCAN single point with force-theorem magnetic anisotropy, continued from the converged state, 3 runs (20 atoms, 196 k-points, spin-polarised): from 5.4 min to 24 min (5,292-point k-mesh for the non-self-consistent bands) on 8 vCPUs (Intel Xeon), summing to 48 min.", "Together these used 6.7 vCPU-hours."]}}